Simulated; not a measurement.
{"formula": "CdZnSn2Sb4", "space_group": "I-4", "property": "band gap", "method": {"name": "HSE06, without phonons or spin–orbit coupling, but for the values that name the coupling", "program": "dft"}, "notes": ["The change that spin–orbit coupling makes to the gap is from HSE06 made self-consistent with it.", "The gap with the coupling is the one to compare with measurement.", "In our tests on 16 gaps under 4 eV, HSE06 with the coupling was 0.2 eV narrower than measured on average, and it can be 1 eV narrower in an ionic crystal."], "caution": "Some of these results are doubtful; see the notes after them.", "structure": {"cell": {"a": 6.396, "c": 12.789}, "sites": [["Cd", "2a", 0, 0, 0], ["Zn", "2c", 0, 0.5, 0.25], ["Sn", "2b", 0, 0, 0.5], ["Sn", "2d", 0, 0.5, 0.75], ["Sb", "8g", 0.2356, 0.2611, 0.1294]], "relaxed_in": "r²SCAN+rVV10", "starting_structure": "a calculated one from the Open Quantum Materials Database"}, "values": {"band_gap_eV": 0.36, "gap_type": "direct", "valence_top_at": "Γ", "conduction_bottom_at": "Γ", "least_direct_gap_eV": 0.36, "band_gap_with_spin_orbit_eV": 0.1, "least_direct_gap_with_spin_orbit_eV": 0.1}, "ground_state": {"method": "r²SCAN+rVV10", "program": "dft", "energy_above_hull_meV_per_atom": 4, "band_gap_eV": 0.06, "band_gap_with_spin_orbit_eV": 0.0, "magnetic_order": "none"}, "notes_on_the_results": {"notes": ["In so narrow a gap the coupling may have inverted the bands, which this calculation doesn't check."], "on_the_method": {"known_error": "In our tests on 27 semiconductors to which it gave under 1 eV, HSE06 missed the measured gap by 0.2 eV on average."}}, "run_times": {"this_property": ["HSE06 single point with band energies, 11 runs (8 atoms): from 37 s (32 k-points, bands at 3 k-points) to 2.1 min (75 k-points, bands at 3 k-points) on 16 vCPUs, summing to 12 min.", "HSE06+SOC single point (8 atoms, 4×4×4 k-mesh): 5.8 min on 16 vCPUs (AMD EPYC).", "HSE06+SOC single point with band energies, 2 runs (8 atoms, 4×4×4 k-mesh, bands at 3 k-points): 3.4 to 3.7 min each on 32 vCPUs (AMD EPYC).", "Together these used 8.6 vCPU-hours."]}}